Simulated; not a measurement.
{"formula": "La2Au4Zn3Al", "space_group": "P-4m2", "property": "surface energy and work function", "of": {"face": "(0 0 1)", "terminations": ["La, with Au at 1.28 Å beneath it as cut", "Zn, with 2 Au at 1.31 Å beneath it as cut"]}, "method": {"name": "r²SCAN on a slab", "program": "dft", "known_error": "In our r²SCAN tests, work functions were 0.2 eV too low on average and up to 0.7 (37 faces of 16 crystals), and five elements' mean surface energies within 21% of measurement; compounds' are untested."}, "notes": ["The surface stress is rough: in our test on one face of a metal, it went from 0.8 to 1.9 N/m with the mesh and the thickness.", "The cut breaks 19.9 La–Au (3.40 Å), 19.9 La–Zn (3.41 Å) and 5.0 Au–Zn (2.52 Å) bonds per nm², for the two new faces together.", "The slab's two sides differ, so its energy and stress are their means, and any pair of numbers is in the order of the terminations.", "The slab is bare and stoichiometric. A learned potential (PET-OMat) chose its cut and starting positions, from which r²SCAN relaxed it, with its middle held. A reconstruction may have been missed, and no other thickness was tried.", "The values leave out spin–orbit coupling."], "values": {"mean_surface_energy_J_per_m2": 1.12, "work_function_eV": [2.25, 4.2], "mean_tensile_surface_stress_averaged_over_directions_N_per_m": 1.2, "outer_atoms_move_out_from_slab_middle_A": [{"La": -0.28}, {"Zn": -0.03}]}, "structure": {"cell": {"a": 4.489, "c": 10.282}, "sites": [["La", "2g", 0, 0.5, 0.2489], ["Au", "1a", 0, 0, 0], ["Au", "1b", 0.5, 0.5, 0], ["Au", "2g", 0, 0.5, 0.6269], ["Zn", "1c", 0.5, 0.5, 0.5], ["Zn", "2g", 0, 0.5, 0.8724], ["Al", "1d", 0, 0, 0.5]], "relaxed_in": "r²SCAN", "starting_structure": "a calculated one from the Alexandria database", "slab": {"atoms": 20, "thickness_A": 20.6, "surface_cell": {"a": 4.49, "b": 4.49, "gamma": 90.0}}}, "ground_state": {"method": "r²SCAN", "program": "dft", "energy_above_hull_meV_per_atom": 14, "magnetic_order": "none"}, "notes_on_the_results": {"notes": ["Another cut of this face gives 1.1 J/m²."]}, "run_times": {"this_property": ["The learned potential PET-OMat, first guess at the structure, which DFT may not use (10 atoms): 8 s on 4 vCPUs (AMD EPYC).", "The learned potential PET-OMat, screening and relaxations of candidate slabs, 3 runs (at most 112 atoms): from 44 s (1 face) to 6.5 min (13 faces) on 16 vCPUs (AMD EPYC), summing to 8.1 min.", "r²SCAN relaxation in a fixed cell, 4 runs (cell with vacuum): from 43 s (20 atoms, 81 k-points, 4 steps) to 2.5 min (30 atoms, 36 k-points, 6 steps) on 16 vCPUs (Intel Xeon), summing to 8.0 min.", "r²SCAN single point, 8 runs: from 16 s (10 atoms, 1,183 k-points) to 2.3 min (40 atoms, 45 k-points, cell with vacuum) on 16 vCPUs (Intel Xeon), summing to 11 min.", "Together these used 7.1 vCPU-hours.", "These runs were for 4 cuts of its faces together."]}}